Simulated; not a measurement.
{"formula": "YPu3Te4", "space_group": "Cmmm", "property": "orbital make-up of the electronic states", "method": {"name": "r²SCAN+rVV10, with Löwdin's projections of the states", "program": "our DFT code", "known_error": "In our tests on 61 crystals, our DFT code and VASP agreed within 0.05 eV on a centre and 1 point on a share nine times in ten, but another choice of orbitals often changes a share by 10 to 60% of itself, and typically moves a centre by 0.1 eV, or by 0.3 for an early metal's d and 0.7 for a metal's p."}, "notes": ["Our DFT code projects the states on free atoms' orbitals, made orthogonal by Löwdin's method, and our own script averages over energy, so counts and shares are approximate.", "A shell's centre is the mean energy of the middle 80% of its filled states, over all its element's atoms, and its marks are the means around their 10% and 90% points. Its count includes its share of the bonds, so a formally empty shell has one too.", "Energies are from the Fermi level, and states are counted down to −12 eV, or −17 for Y 4d, Pu 6d, Te 5s and Te 5p. A shell may have gaps between its marks, so its centre is a mean and needn't be a level. Weight in a distant band can pull a mark far out, and the centre too.", "In reality the 5f states of Pu are much changed by spin–orbit coupling and by correlation, which are left out, so their figures are only a rough guide.", "Densities of states are of both spins, and are converged to about 5%, except beside narrow peaks and in dips. Those at the Fermi level are averaged over about 0.1 eV, so beside a steep edge they take in its tail.", "The rest of the states lies in shells that aren't named, such as most elements' outer s, or in no orbital, as between the atoms. Most metals' empty p shells aren't projected on, so their neighbours' counts and shares take in part of that weight.", "The d shells of Y and Pu are wide enough to take in part of the neighbours' states, so their weight in the filled states and at the Fermi level can be too high.", "These states are calculated without spin–orbit coupling, which would split Te 5p.", "The remaining notes are on the crystal's structure and ground state.", "A partly filled 5f shell has several states in r²SCAN, and a calculation can end in one that is up to 0.1 eV per atom above the lowest, with another gap and another ranking of the magnetic orders. In our tests, r²SCAN's volumes for metals with moments on plutonium ran from 6% too small to 10% too large.", "The ground state's moments on plutonium are the spins alone, without the orbital moments that spin–orbit coupling brings. The real moments on plutonium, and their order, may be quite different, and in many such metals they vanish.", "DFT can miss strong correlation in the 5f bands of plutonium, so the real states at the Fermi level may be quite different.", "r²SCAN+rVV10 can give a metal moments that are too large, or that the real one lacks, and can choose the wrong order."], "caution": "The crystal's structure or ground state is in some doubt; see the notes after the results.", "values": {"filled_shells": {"Y 4d": {"electrons_per_atom": 2.1, "centre_eV": null, "lower_mark_eV": null, "upper_mark_eV": -0.4}, "Pu 6d": {"electrons_per_atom": 2.2, "centre_eV": null, "lower_mark_eV": null, "upper_mark_eV": -0.5}, "Pu 5f": {"electrons_per_atom": 5.7, "centre_eV": -0.78, "lower_mark_eV": -1.5, "upper_mark_eV": -0.3}, "Te 5s": {"electrons_per_atom": 1.5, "centre_eV": -12.29, "lower_mark_eV": -12.7, "upper_mark_eV": -11.9}, "Te 5p": {"electrons_per_atom": 4.2, "centre_eV": -4.01, "lower_mark_eV": -5.2, "upper_mark_eV": -3.2}}, "states_at_the_fermi_level_per_eV_per_atom": 0.84, "mean_states_per_eV_per_atom_in_ranges_from_the_fermi_level": {"−1.5 to 0 eV": 1.58, "−0.3 to 0 eV": 1.13, "0 to 0.3 eV": 0.84, "0 to 1.5 eV": 0.82}, "shares_at_the_fermi_level_percent": {"Pu 5f": 63, "Pu 6d": 19, "Y 4d": 10, "Te 5p": 5, "the rest": 2}, "states_at_the_fermi_level_per_eV_per_atom_of_its_element": {"Y 4d": 0.69, "Pu 6d": 0.43, "Pu 5f": 1.4, "Te 5s": 0.003, "Te 5p": 0.081}}, "structure": {"cell": {"a": 8.936, "b": 12.524, "c": 4.385}, "sites": [["Y", "2a", 0, 0, 0], ["Pu", "2b", 0.5, 0, 0], ["Pu", "4f", 0.25, 0.25, 0.5], ["Te", "4h", 0.2445, 0, 0.5], ["Te", "4i", 0, 0.2471, 0]], "relaxed_in": "r²SCAN+rVV10", "starting_structure": "a calculated one from the Alexandria database"}, "ground_state": {"method": "r²SCAN+rVV10", "program": "our DFT code", "energy_above_hull_meV_per_atom": 0, "magnetic_order": "ferrimagnetic", "kind_of_order_is_decided_in_this_method": false}, "notes_on_the_results": {"notes": ["Part of Y 4d lies far down, among the s bands, which pull its lower mark down to −8.6 eV, and can pull its centre too, which comes out at −3.15 eV, so neither is given as a value.", "Part of Pu 6d lies far down, among the s bands, which pull its lower mark down to −11.8 eV, and can pull its centre too, which comes out at −4.20 eV, so neither is given as a value.", "Within 1.5 eV of the Fermi level the density of states, per eV and atom and averaged over about 0.1 eV, is highest (2.84) at −0.45 eV. It stays above half of that from −0.62 to −0.23 eV. Unaveraged, it is under 0.002, as in a gap or a very light band, from about −2.48 to −1.43 eV.", "The remaining notes are on the crystal's structure and ground state.", "The magnetic order is undecided, since the lowest states are too close to rank with confidence.", "In its magnetic order, a distortion strains the crystal by up to 1.0%, which is averaged out in the structure that is given."]}, "run_times": {"this_property": ["Our DFT code, r²SCAN+rVV10 single point with density of states (8 atoms, 200 k-points, 1,215-point k-mesh for the density of states, spin-polarised): 3.1 min on 16 vCPUs (AMD EPYC)."]}}